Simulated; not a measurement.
{"formula": "Ba3Ni4Ge4", "space_group": "Immm", "property": "relaxed structure and formation energy", "method": {"name": "r²SCAN", "program": "dft", "known_error": "On alloys and other crystals with few anions or none in our tests, it missed measured formation enthalpies by 0.05 eV per atom and volumes by 1.5% on average. Its competing phases and elements may have used any of our builds. Put on one zero, their energies agreed within 0.13 meV per atom in nine of ten, but about one magnetic run in fifty ended in another state."}, "notes": ["A learned potential took the relaxation's first steps, and DFT finished it. No distortion of lower symmetry was looked for, except any that an order of spins or orbitals brings, so the crystal may be unstable against one.", "The hull is built from a list of measured and predicted phases of these elements, in the same method. Most of those were relaxed by a learned potential and then loosely by DFT, which in a few left the potential's cell as it was.", "In our tests the cohesive energies of 22 transition metals missed by 0.4 eV per atom on average, and a compound carries its elements' errors in proportion.", "The states at the Fermi level are averaged over about 0.1 eV.", "A label such as Ba1 counts that element's sites, in the structure's order.", "The formation energy is relative to bcc Ba, ferromagnetic fcc Ni and diamond Ge.", "Our list of phases has no other structure of this formula, so none was compared."], "structure": {"cell": {"a": 4.255, "b": 4.624, "c": 24.258}, "sites": [["Ba", "2a", 0, 0, 0], ["Ba", "4j", 0.5, 0, 0.1489], ["Ni", "4i", 0, 0, 0.2482], ["Ni", "4j", 0.5, 0, 0.3968], ["Ge", "4i", 0, 0, 0.4477], ["Ge", "4j", 0.5, 0, 0.2936]], "relaxed_in": "r²SCAN", "before_relaxation": {"source": "a guess, made by putting other elements into a known structure and scaling its cell", "space_group": "Immm", "cell": {"a": 4.315, "b": 4.506, "c": 24.763}, "sites": [["Ba", "2a", 0, 0, 0], ["Ba", "4j", 0.5, 0, 0.1484], ["Ni", "4i", 0, 0, 0.2483], ["Ni", "4j", 0.5, 0, 0.3994], ["Ge", "4i", 0, 0, 0.4478], ["Ge", "4j", 0.5, 0, 0.2977]]}}, "values": {"formation_energy_eV_per_atom": -0.377, "energy_above_hull_meV_per_atom": 159, "cohesive_energy_eV_per_atom": 4.04, "band_gap_eV": 0.0, "states_at_fermi_level_per_eV_per_atom": 0.65, "unenhanced_sommerfeld_coefficient_mJ_per_K2_per_mol_of_atoms": 1.53, "density_g_per_cm3": 6.52, "volume_Å3_per_atom": 21.69, "magnetic_order": "none", "dimensions_of_bonding": 3, "is_polar": false, "nearest_neighbours_Å": {"Ni–Ge": 2.39, "Ba–Ni": 3.22, "Ba–Ge": 3.29}, "neighbours": {"Ba1": "8 Ge at 3.39 Å and 4 Ni at 3.41 Å", "Ba2": "8 Ni (2 at 3.22, 4 at 3.33 and 2 at 3.40 Å) and 7 Ge (2 at 3.29, 4 at 3.44 and 1 at 3.51 Å)", "Ni1": "4 Ge (2 at 2.39 and 2 at 2.52 Å), 4 Ni at 3.14 Å and 4 Ba (2 at 3.22 and 2 at 3.40 Å)", "Ni2": "3 Ge (2 at 2.46 and 1 at 2.50 Å) and 6 Ba (4 at 3.33 and 2 at 3.41 Å)", "Ge1": "2 Ni at 2.46 Å, 1 Ge at 2.54 Å and 6 Ba (2 at 3.29 and 4 at 3.39 Å)", "Ge2": "5 Ni (2 at 2.39, 1 at 2.50 and 2 at 2.52 Å) and 5 Ba (4 at 3.44 and 1 at 3.51 Å)"}, "lowest_mixture_of_other_formulas": [{"formula": "BaNiGe", "space_group": "Pnma", "share_of_atoms": 0.545, "formation_energy_eV_per_atom": -0.548}, {"formula": "BaNi2Ge2", "space_group": "Cmcm", "share_of_atoms": 0.455, "formation_energy_eV_per_atom": -0.522, "structure_is_by_analogy": true}], "energy_above_that_mixture_meV_per_atom": 159}, "notes_on_the_results": {"notes": ["No lower state came from starting with parallel or opposed spins."]}, "run_times": {"relaxation_and_ground_state": ["The learned potential PET-OMat, first guess at the structure, which DFT may not use (11 atoms): 7 s on 4 vCPUs (AMD EPYC).", "r²SCAN single point, 8 runs (11 atoms): from 14 s (128 k-points, light settings) to 39 s (128 k-points, spin-polarised, light settings) on 4 vCPUs, summing to 3.3 min.", "r²SCAN single point, 6 runs: from 12 s (11 atoms, 432 k-points) to 44 s (22 atoms, 120 k-points, spin-polarised, light settings) on 16 vCPUs (AMD EPYC), summing to 2.8 min.", "r²SCAN relaxation (11 atoms, 160 k-points, 5 steps): 16 s on 16 vCPUs (AMD EPYC).", "r²SCAN single point with band energies (11 atoms, 200 k-points, bands at 171 k-points): 24 s on 16 vCPUs (AMD EPYC).", "Together these used 68 vCPU-minutes."]}}